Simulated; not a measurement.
{"step": "Al(CH3)2Cl* → Al(CH3)2* + Cl*", "covered_by": "I*, 9 in the cell, or 6.6 a nm²", "face": "γ-TiAl(110)", "about": "Part of a network of reactions for the thermal atomic layer deposition of TiAl on itself. The slab was cut from the crystal at rev-vdW-DF2's lattice (a = 2.808, c = 4.064 Å), and is 8.4 Å thick, with its lowest 57% of atoms held and Al outermost. Its indices are those of the usual four-atom cell, whose a is √2 times that one. In rev-vdW-DF2 it had the lowest surface energy, by only 1 to 3%, of 8 endings of 5 low-index faces that aren't polar, each in its smallest cell, at chemical potentials midway between those of the film's equilibria with its two neighbouring solids. In rev-vdW-DF2's tests of this slab with Cl, CO and an adatom, a finer k-mesh than the energies' moved an energy of adsorption by up to 0.02 eV (1.3%), a wider cell (where the site was the same) by 0.02 eV (1.4%), and more held layers by 0.09 eV (6.0%), where the percentages are of those energies' mean size. The film is taken to be this form of the crystal, though it may grow in another, or be amorphous. The clean slab has no moment in rev-vdW-DF2, but r²SCAN+rVV10 has a magnetic state that is 5 meV an atom lower, which isn't used.", "method": "Plane-wave PAW DFT in our DFT code. rev-vdW-DF2 made the structures and vibrations, from starts that learned potentials proposed, and r²SCAN+rVV10, optB88-vdW and RPBE are single points on those structures. optB88-vdW is close kin to rev-vdW-DF2, so their agreement shows little. RPBE has no dispersion, so it binds large fragments too weakly, to the slab and to each other. A star marks what is adsorbed. Energies are electronic, with no zero-point energy unless they say so. PET-MAD ran with D3 dispersion. The slab is Al48Ti36, with its lowest 48 atoms held, in a cell of 1.37 nm² by 27.5 Å, with a dipole correction. Its k-mesh is 2×2 shifted for structures and 3×3 for energies, which are extrapolated from a Gaussian smearing of 0.2 eV. Each energy had a search for lower electronic states. rev-vdW-DF2's also tested for a magnet, and the other methods have spin only where it found one. In a bond or a structure the slab's atoms are marked (s) and the layer's (l), and z is from the slab's highest atom under the layer alone. Atoms count as bonded within 1.22 times the sum of their covalent radii plus 0.1 Å, and hollows of different stacking aren't told apart. Wavenumbers are with the slab held still, so by the reduced mass the stretch of a bond to one of its atoms is too low, by up to about half where that atom is much the lighter. The layer is held still too, so the stretch of a heavy atom's bond to one of its light atoms can be several times too low. The layer's copies are spectators, and whatever the equation names is added to them. Every structure has that same count, which stay whole on the slab but are arranged anew, and its energy is taken against the layer alone, as its own search arranged it, which needn't be the lowest way. What is added can squeeze the spectators into the rest of a small cell, which can cost more than on a wide face at this coverage. Only a metal atom that is added, bare or in a complex, may bond to spectators, and not if one of its ligands is their like. Any other bond to one counts as another species, and so as another step. Whether such a layer would form, or last at a process's temperature, isn't tested here. Each reactant and product is at its lowest found, in a cell of its own with the whole layer. But Al(CH3)2Cl* was sought by landing the free molecule, so a lower form may lie behind a barrier. A path may pass through such a form, and the values still count from the given one.", "the_layer_alone_in_rev-vdW-DF2": {"copies_by_their_bonds": {"I to 2 Al": 5, "I to 1 Al": 2, "I to 2 Al and 2 Ti": 1, "I to 1 Al and 2 Ti": 1}, "it_rebuilds_the_face": "It moves atoms of the slab by up to about 1.4 Å."}, "search": "The learned potential PET-MAD began 18 scans and 40 guesses with the bonds half made, tried tops in 80 further arrangements of the spectators, and refined the lowest. DFT tried 1 of its lowest paths, and a lower one may exist. Moves between sites, of the spectators too, are taken to be faster than the step.", "known_errors": ["Against 15 barriers of small molecules on Ru, Rh, Ir and NiAl, derived from measurements (three are those of functionals that match molecular beams, one of them RPBE), the mean absolute error was 0.41 eV (46% of the mean size) in rev-vdW-DF2, 0.50 (55%) in r²SCAN+rVV10, 0.35 (39%) in optB88-vdW and 0.16 (18%) in RPBE. On average rev-vdW-DF2 put the 7 from the gas 0.56 eV (77%) too low, the 5 splittings on the surface 0.29 eV (31%) too low and the 3 recombinations 0.28 eV (22%) too high. In rev-vdW-DF2, 29 differences between them of over 0.2 eV (0.87 on average) were 58% off, and 86% had the right sign. So rev-vdW-DF2 missed our pass mark (0.2 eV and 25%, with differences under 50% off and 85% right in sign). RPBE met it. Trends between faces are barely tested. No measured case had a halogen, a precursor or a large ligand, or was on Mo or a silicide.", "In all 26 whole reactions that were checked against tabulated enthalpies (of metal halides, carbonyls and RuO₄), all four methods put the way from the gaseous precursor to the film too far uphill, by a mean 1.6 to 1.9 eV a molecule (47% to 57% of the mean size). Their spread doesn't show this error, and how it's shared among the steps is unknown.", "That check is of clean faces. Among spectators only two values were checked, water's binding among O on Ru and CO's barrier to burning among O on Rh (with 0.44 of a layer, against the measured 0.5), and the mean absolute error was 0.18 eV (20% of the mean size) in rev-vdW-DF2, 0.33 (37%) in r²SCAN+rVV10, 0.18 (21%) in optB88-vdW and 0.27 (30%) in RPBE. These are too few for a pass.", "A lower arrangement may exist. A fragment that is no step's reactant has seldom had such a start.", "Of 161 random states and tops on covered faces, a search twice as long from another seed found one lower by over 0.1 eV for 29 (18%), by 1.12 eV at most, and only a higher one for 25. It found one for 1 of the 2 that had none.", "In 14 random cases with no spin in the narrower cells, VASP's r²SCAN+rVV10 gave the saddles' heights over their two ends within 0.008 eV of this program's on average (1.0% of their mean size), and 0.04 eV at worst."], "outcome": "The top is a saddle that was converged on DFT's forces, with a negative curvature along its mode. DFT relaxations from its two sides gave the structures before and after it. Those could stop at 0.05 eV/Å, so either may be a shelf and no true minimum.", "top_above_the_reactants_eV": {"covered": {"rev-vdW-DF2": 0.69, "r²SCAN+rVV10": 0.77, "optB88-vdW": 0.7, "RPBE": 0.66, "range": "0.11 eV, 16% of their mean size (0.08 eV without RPBE)"}, "clean": {"rev-vdW-DF2": 0.2, "r²SCAN+rVV10": 0.25, "optB88-vdW": 0.21, "RPBE": 0.21}}, "top_above_the_free_molecule_eV": {"covered": {"rev-vdW-DF2": -0.18, "r²SCAN+rVV10": -0.12, "optB88-vdW": -0.29, "RPBE": 0.83, "range": "1.12 eV, 315% of their mean size (0.17 eV without RPBE)", "signs": "differ, but only by RPBE's"}, "clean": {"rev-vdW-DF2": -1.11, "r²SCAN+rVV10": -1.24, "optB88-vdW": -1.08, "RPBE": -0.29}}, "rise_of_the_top_from_the_clean_face_eV": {"rev-vdW-DF2": 0.92, "r²SCAN+rVV10": 1.12, "optB88-vdW": 0.79, "RPBE": 1.11, "range": "0.33 eV, 34% of their mean size (0.33 eV without RPBE)", "signs": "agree"}, "rates": {"about": "By transition-state theory, at kT/h over the highest in free energy of the top and the two sides, with no tunnelling, diffusion or count of equivalent paths. Where two fragments meet, a constant is per site, and is to be multiplied by both coverages. The adsorbate's atoms vibrate harmonically on a rigid slab, with imaginary modes and those under 50 cm⁻¹ raised to that, which understates the entropy of what is loosely bound. They leave out the layer's own vibrations and the entropy of its arrangements. The products apart have no energy here, so no rise to them is counted.", "°C": [200, 300, 400], "forward": {"rev-vdW-DF2_zero_point_change_to_the_top_eV": 0.0, "rev-vdW-DF2_prefactor_over_the_top_at_300_°C_per_s": "1.1e+12", "log10_rate_constant_per_s": {"rev-vdW-DF2": [4.7, 6.0, 6.9], "r²SCAN+rVV10": [3.9, 5.3, 6.3], "optB88-vdW": [4.6, 5.9, 6.8], "RPBE": [5.0, 6.2, 7.1], "range": [1.1, 0.9, 0.8], "range_without_RPBE": [0.8, 0.7, 0.6]}}, "from_the_gas": {"about": "Of an ideal gas that is trapped at every collision, and then either leaves or takes this step, on 15 sites a nm². It assumes a free way to where the path begins, which may be a ready hole in the layer, so the real chance may be orders of magnitude lower.", "collisions_per_site_and_s_at_10_Pa": [8400.0, 7600.0, 7000.0], "log10_chance_per_collision_if_the_way_in_is_free": {"rev-vdW-DF2": [-4.4, -4.5, -4.6], "r²SCAN+rVV10": [-5.1, -5.1, -5.1], "optB88-vdW": [-3.3, -3.6, -3.8], "RPBE": [-15.1, -13.4, -12.2], "range": [11.8, 9.8, 8.4], "range_without_RPBE": [1.8, 1.5, 1.3]}}}, "in_rev-vdW-DF2": {"apart": {"Al(CH3)2Cl*": "Cl to 1 Al; Al to a spectator's I"}, "along_the_path": {"before": {"eV_against_the_top_on_the_structures_mesh": -0.67, "parting_Al1–Cl10_Å": 2.33, "bonded": "Cl to 1 Al; Al to a spectator's I"}, "top": {"eV_against_the_top_on_the_structures_mesh": 0.0, "parting_Al1–Cl10_Å": 2.74, "bonded": "Cl to 1 Al; Al to a spectator's I (×2)"}, "after": {"eV_against_the_top_on_the_structures_mesh": -0.26, "parting_Al1–Cl10_Å": 3.98, "bonded": "Cl to 2 Al; Al to a spectator's I (×2)"}}, "at_the_top": {"bonds_to_the_slab_Å": {"Cl10–Al(s)": [2.22]}, "own_bonds_Å": {"Al1–C2": 1.96, "Al1–C6": 1.96, "Al1–Cl10": 2.74}, "bader_charge_e": -0.11, "bader_charges_e": {"Al1": 2.15, "C2": -0.7, "C6": -0.71, "Cl10": -0.86}, "work_function_eV": {"the_layer_alone": 4.96, "with_it": 4.95}, "wavenumbers_cm-1": "52i 73 93 105 115 130 141 145 156 172 205 277 562 593 605 671 681 725 1167 1179 1389 1394 1399 1404 2921 2930 2986 3001 3021 3043", "to_the_nearest_spectators_Å": ["Al1–I(l) 2.74", "Al1–I(l) 3.14", "H7–I(l) 2.94"], "structure_Å": "Al1 0.00 0.00 3.85; C2 -1.13 -1.17 4.95; H3 -2.15 -1.27 4.55; H4 -1.19 -0.75 5.97; H5 -0.70 -2.18 5.03; C6 1.28 1.13 4.82; H7 1.95 1.75 4.21; H8 1.91 0.48 5.46; H9 0.70 1.79 5.48; Cl10 -0.78 -1.81 1.94; Al(s) -0.83 -1.22 -0.20; I(l) -1.46 1.79 2.37; I(l) 2.55 -0.83 2.22; I(l) 2.33 3.38 1.79"}}, "notes": ["Al(CH3)2Cl* is bound differently on the clean face (Al to 4 Al and 1 Ti; C to 1 Al; Cl to 1 Al), so the two faces' values are of unlike states.", "The two faces' tops are bound in unlike ways, so their difference includes a change of path.", "Where a top lies below the reactants or the products, the barrier is only the rise to the higher of those.", "In RPBE the reactant lies above the free molecule at this structure, so barriers and rates from that state mean little there."], "doubts": ["The barrier to getting through the layer from the gas has no estimate here, and may be what limits this step.", "Some of these results are doubtful; see the notes after them."], "notes_on_the_results": {"doubts": ["Al(CH3)2Cl*, with the layer, moves an atom of the slab by about 1.95 Å, so it doesn't simply lie on the face as that was cut.", "In rev-vdW-DF2 1 of 7 starts of Al(CH3)2Cl* didn't stay as they were. The lowest of those moved an atom of the surface by 2.5 Å, 0.20 eV below the given state, which may be short-lived.", "The top, with the layer, moves an atom of the slab by about 1.42 Å, so it doesn't simply lie on the face as that was cut."]}, "run_times": ["a search for a fragment's layers with the learned potential PET-MAD (98 atoms): 3,513 s on 16 vCPUs (AMD EPYC).", "anneals by molecular dynamics, and relaxations with a learned potential, and not DFT (93 atoms): 128 s on one shared H100.", "relaxations with a learned potential, and not DFT (93 atoms): 2 s on one shared H100.", "rev-vdW-DF2 relaxation of a slab in our DFT code, 5 runs (93 atoms): 62 to 315 s each on 16 vCPUs (AMD EPYC).", "rev-vdW-DF2 single point on a slab in our DFT code, with a search for lower electronic states, 4 runs (93 to 103 atoms): 28 to 496 s each on 16 vCPUs (AMD EPYC).", "a search for a fragment's poses with the learned potential PET-MAD (94 atoms): 450 s on 16 vCPUs (AMD EPYC).", "a search for a step's saddles with the learned potential PET-MAD, 2 runs (94 to 103 atoms): 926 to 2,259 s each on 16 vCPUs (AMD EPYC, Intel Xeon).", "a search for a fragment's poses among spectators with the learned potential PET-MAD (103 atoms): 2,220 s on 16 vCPUs (AMD EPYC).", "rev-vdW-DF2 search for a saddle and its ends in our DFT code, with the learned potential PET-MAD choosing the steps (103 atoms): 1,502 s on 16 vCPUs (Intel Xeon).", "r²SCAN+rVV10 single point on a slab in our DFT code, with a search for lower electronic states, 2 runs (93 to 103 atoms): 187 to 398 s each on 16 vCPUs (AMD EPYC, Intel Xeon).", "optB88-vdW single point on a slab in our DFT code, with a search for lower electronic states, 2 runs (93 to 103 atoms): 81 to 186 s each on 16 vCPUs (Intel Xeon).", "RPBE single point on a slab in our DFT code, with a search for lower electronic states, 2 runs (93 to 103 atoms): 47 to 244 s each on 16 vCPUs (AMD EPYC, Intel Xeon).", "rev-vdW-DF2 force constants of an adsorbate by finite differences in our DFT code, 2 runs (103 atoms): 837 to 1,556 s each on 16 vCPUs (Intel Xeon)."]}